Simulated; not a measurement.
{"formula": "BaPuO3", "space_group": "Pnma", "property": "a calculation that gave no result", "of": {"calculation": "harmonic phonons", "settings": {"functional": "r2SCAN", "listed": true}}, "method": {"name": "harmonic phonons, for the crystal as relaxed in r²SCAN", "program": "dft"}, "notes": ["The remaining notes are on the crystal's structure and ground state.", "A partly filled 5f shell has several states in r²SCAN, and a calculation can end in one that is up to 0.1 eV per atom above the lowest, with another gap and another ranking of the magnetic orders.", "r²SCAN puts the filled 5f levels of plutonium too high and the empty ones too low, so the real gap may be much wider than r²SCAN's, as it was by 1.5 to 2 eV in our tests of three dioxides.", "r²SCAN can choose the wrong magnetic order, or give one to a crystal that really has none."], "caution": "The crystal's structure or ground state is in some doubt; see the notes after the results.", "structure": {"cell": {"a": 6.188, "b": 8.759, "c": 6.216}, "sites": [["Ba", "4c", 0.0169, 0.25, 0.4905], ["Pu", "4a", 0, 0, 0], ["O", "4c", 0.4846, 0.25, 0.5722], ["O", "8d", 0.2323, 0.5428, 0.731]], "relaxed_in": "r²SCAN", "starting_structure": "a measured one from the Crystallography Open Database"}, "ground_state": {"method": "r²SCAN", "program": "dft", "energy_above_hull_meV_per_atom": 0, "magnetic_order": "ferromagnetic", "kind_of_order_is_decided_in_this_method": false}, "notes_on_the_results": {"notes": ["It was stopped before it finished.", "The remaining notes are on the crystal's structure and ground state.", "The ground state's moments on plutonium are the spins alone, without the orbital moments that spin–orbit coupling brings. The real moments on plutonium, and their order, may be quite different, or they may vanish.", "The magnetic order is undecided, since the lowest states are too close to rank with confidence.", "The gap depends on the order: in r²SCAN and on the same k-points, another state, with opposed spins and no net moment, has a gap that is 0.06 eV wider."]}, "run_times": {"this_calculation": ["r²SCAN single point, with its SCF unconverged, 61 runs (spin-polarised): from 9.3 min (20 atoms, 192 k-points) to 51 min (40 atoms, 96 k-points) on 16 vCPUs (AMD EPYC), summing to 30 h.", "r²SCAN single point (20 atoms, 192 k-points, spin-polarised): 6.4 min on 16 vCPUs (AMD EPYC).", "r²SCAN single point, 57 runs (spin-polarised): from 8.1 min (20 atoms, 192 k-points) to 55 min (40 atoms, 96 k-points) on 32 vCPUs, summing to 20 h.", "PBEsol+U single point, 5 runs (20 atoms, spin-polarised): from 13 s (3×3×3 k-mesh, light settings) to 63 s (108 k-points) on 4 vCPUs (AMD EPYC), summing to 2.4 min.", "PBEsol+U search for the lowest filling of the orbitals, 2 runs (20 atoms, 8 k-points, spin-polarised, light settings): 12 s to 3.4 min each on 4 vCPUs (AMD EPYC).", "PBEsol+U relaxation (20 atoms, 36 k-points, spin-polarised, 6 steps): 81 s on 16 vCPUs (AMD EPYC).", "PBEsol+U single point with band energies, 2 runs (20 atoms, 108 k-points, spin-polarised): 23 s (bands at 4 k-points) and 40 s (bands at 66 k-points) on 16 vCPUs (AMD EPYC).", "PBEsol+U DFPT permittivity and Born charges with their ground state (20 atoms, 54 k-points, 96-point k-mesh for the field's response in a reduced basis, spin-polarised): 4.2 min on 16 vCPUs (AMD EPYC).", "Together these used 1129 vCPU-hours."]}}